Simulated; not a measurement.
{"material": "amorphous Hf₈₅Ta₉Si₆ oxide", "nominal_atomic_percent": {"Hf": 27.91, "O": 67.16, "Si": 1.97, "Ta": 2.96}, "how_its_cells_were_made": "The learned potential PET-MAD-S 1.6 cooled 6 melts of about 99 atoms (starting temperature 3700 to 4500 K) at 82 to 99 K/ps, with its pressure corrected to DFT's, to 45% of their starting temperature, and then to 300 K in a few ps. VASP, in r²SCAN+rVV10 without spin, then relaxed each glass's atoms and volume at 0 K. Springs kept the hot anions from pairing. So fast a quench leaves more disorder than a real glass has, and the composition may really crystallise or unmix.", "cell": "Number 1 of 6. One cell's values scatter about the glass's.", "atoms_in_the_cell": {"Hf": 28, "O": 65, "Si": 2, "Ta": 2}, "structure": {"method": "A learned potential's quench, last relaxed in r²SCAN+rVV10 by our DFT code.", "cubic_cell_side_angstrom": 10.71, "positions_angstrom": {"Hf": [[8.77, 9.06, 1.16], [0.12, 6.56, 0.16], [7.13, 10.11, 5.19], [7.74, 4.17, 7.94], [4.93, 1.18, 10.52], [7.47, 4.09, 3.82], [0.77, 5.15, 7.92], [5.67, 2.19, 6.72], [2.17, 9.79, 10.68], [5.51, 8.43, 9.79], [2.07, 1.53, 7.8], [1.96, 1.55, 2.83], [1.32, 8.97, 2.85], [5.89, 9.22, 2.4], [7.94, 10.58, 8.63], [9.25, 6.84, 5.15], [2.16, 3.33, 10.63], [10.68, 10.53, 5.81], [3.74, 10.59, 5.3], [5.4, 4.53, 10.17], [1.66, 7.49, 5.84], [4.29, 7.3, 4.45], [0.31, 4.53, 2.7], [6.78, 7.14, 7.17], [3.51, 4.07, 4.59], [10.69, 8.84, 8.64], [3.5, 6.38, 1.5], [5.22, 1.99, 2.77]], "O": [[8.68, 1.75, 8.88], [5.4, 9.16, 4.46], [3.68, 4.49, 0.69], [6.08, 5.4, 8.19], [1.23, 8.16, 10.11], [7.78, 8.29, 5.77], [1.65, 3.6, 3.89], [2.29, 7.54, 3.89], [2.3, 6.54, 7.75], [7.69, 5.83, 4.56], [6.07, 2.84, 8.58], [10.17, 6.02, 3.62], [8.72, 6.9, 0.53], [5.71, 2.8, 0.68], [4.79, 7.46, 8.13], [5.49, 3.71, 3.81], [6.78, 8.66, 0.71], [7.33, 3.32, 6.13], [10.52, 8.26, 1.64], [3.82, 4.59, 8.91], [3.42, 8.65, 5.86], [9.19, 0.35, 1.62], [5.63, 0.89, 4.79], [4.49, 3.86, 6.39], [3.57, 2.0, 4.08], [4.1, 9.81, 10.26], [2.67, 8.33, 1.42], [10.68, 1.5, 7.14], [9.38, 9.9, 7.32], [8.8, 0.46, 4.88], [0.91, 8.96, 6.91], [3.48, 1.79, 1.46], [6.82, 0.31, 6.96], [7.73, 9.39, 3.09], [0.15, 6.16, 6.2], [0.24, 0.83, 3.82], [1.19, 4.98, 9.9], [7.12, 8.53, 8.57], [7.57, 4.73, 10.1], [9.78, 3.88, 8.07], [0.68, 2.3, 9.44], [1.47, 5.86, 1.61], [5.02, 6.59, 10.7], [5.46, 0.27, 1.69], [7.3, 1.95, 3.07], [1.82, 3.53, 7.34], [9.25, 9.59, 9.98], [1.35, 10.67, 1.52], [1.04, 2.87, 1.49], [3.25, 1.89, 9.56], [1.37, 10.49, 8.95], [10.31, 6.82, 8.87], [0.02, 8.68, 4.61], [1.89, 0.47, 5.99], [2.73, 10.33, 3.59], [5.39, 6.44, 5.88], [3.04, 5.83, 5.62], [6.33, 0.02, 9.74], [8.34, 5.92, 7.05], [7.36, 4.92, 1.98], [4.01, 1.06, 7.05], [9.82, 4.77, 0.93], [9.44, 3.24, 3.37], [3.83, 5.52, 3.27], [4.93, 7.52, 2.53]], "Si": [[10.12, 2.31, 8.45], [8.29, 5.32, 0.74]], "Ta": [[9.13, 1.33, 3.16], [4.07, 5.7, 7.41]]}}, "density": {"method": "The volume that VASP's r²SCAN+rVV10 gave after the learned potential's quench.", "known_error": "It was 4% from the measured density (root mean square) in 45 oxide glasses and dense films.", "g_per_cm3": 8.73}, "thermal_conductivity": {"method": "Calculated by the harmonic theory of Allen and Feldman, in r²SCAN+rVV10 without spin, by our plane-wave PAW DFT code. That relaxed the cell's atoms again at its volume, to 0.003 eV/Å, and found its force constants by perturbation theory, at 500 eV and Γ. They were interpolated to 4×4×4 wavevectors, with the long-ranged forces of the Born charges. A mode's diffusivity sums its couplings to the others by the heat flux, and we gave that sum's delta function a Gaussian's standard deviation of 1.2 meV, which is four spacings of the lower half of the modes. The modes have Bose–Einstein statistics, and the structure is frozen at every temperature. Anharmonicity, the long free paths of sound waves, any electrons' heat and a film's interfaces are left out.", "known_error": "It usually reads low, and it failed its check on films. For about 55 bulk oxide glasses at room temperature, it gave a median 0.8 of the measured value, and 0.65 to 1.1 for eight in ten. About a quarter of those were measured as diffusivities, which we multiplied by our own heat capacities. For 19 oxide and nitride films the median was 0.8 too, but that range was 0.5 to 1.6, and it predicted the changes between one laboratory's films no better than assuming none. In–Zn and In–Ga–Zn oxides read 0.45 to 0.75, and no oxide of Hf or Zr could be checked. Other temperatures are nearly unchecked, and the cold values can be much lower still, as Si₃N₄'s was at 100 K.", "cautions": ["Some of these results are doubtful; see the notes after them."], "at_300_k_w_per_m_k": 0.785, "along_x_y_and_z_at_300_k_w_per_m_k": [0.819, 0.766, 0.769], "by_temperature_w_per_m_k": {"100 K": 0.389, "150 K": 0.534, "200 K": 0.645, "250 K": 0.726, "300 K": 0.785, "400 K": 0.859, "500 K": 0.901, "600 K": 0.926}, "notes_on_the_results": {"cautions": ["In this cell, some interpolated modes away from Γ are imaginary, and are left out."]}}, "dielectric_response": {"method": "Perturbation theory in r²SCAN+rVV10 by our DFT code, on a shifted 2×2×2 mesh, with the ions' part from the harmonic modes at Γ. One soft mode can dominate that part in a cell.", "known_error": "These weren't themselves checked against measurements. In 356 oxide cells both constants were a median 2% above those of a method in VASP, whose static constant erred by about 25% against measured oxides. That one was 1.6 to 1.8 times too high for five of nine films with much La or Zr, and only 0.4 to 0.6 of the four highest measured constants, those of Nb₂O₅, SrTa₂O₆, LaLuO₃ and a bismuth borate.", "electronic_dielectric_constant": 4.18, "static_dielectric_constant": 21.9, "mean_born_charges_e": {"Hf": 5.02, "O": -2.44, "Si": 3.52, "Ta": 5.61}}, "run_times": ["r²SCAN+rVV10 relaxation, perturbation theory with a field and Allen–Feldman sums in our DFT code (97 atoms): 734 s on 16 vCPUs (AMD EPYC)."]}